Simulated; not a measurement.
{"formula": "C13H9Cl2N5", "space_group": "P-1", "property": "refractive index and optical absorption", "method": {"name": "r²SCAN+rVV10 by independent particles, moved to HSE06's gap, without excitons, local fields, phonons or spin–orbit coupling", "program": "dft", "known_error": "In our tests on three crystals of molecules or rare-gas atoms the refractive index was 6 to 9% too high, partly because their relaxed cells are denser than the measured ones."}, "notes": ["Local fields, which are strong in a molecule or a molecular ion, would lower the index most along its bonds, and can halve the birefringence.", "The onsets rest on HSE06's gap, which is too narrow in such crystals, and leave out excitons, which lower a real edge and so take back much of that error, or reverse it. In our two tests, that gap lay 0.3 and 0.4 eV above the measured edge of absorption.", "Coordinates of k are in the reciprocal axes of the conventional cell.", "The remaining notes are on the crystal's structure and ground state.", "In a crystal of molecules, the gap in r²SCAN+rVV10 was typically 35 to 45% narrower than by G₀W₀ in our tests."], "structure": {"cell": {"a": 7.117, "b": 9.721, "c": 9.872, "alpha": 80.91, "beta": 69.21, "gamma": 78.13}, "sites": [["C", "2i", 0.0256, 0.3185, 0.122], ["C", "2i", 0.0345, 0.8129, 0.0414], ["C", "2i", 0.0904, 0.2109, 0.0304], ["C", "2i", 0.1228, 0.1188, 0.579], ["C", "2i", 0.1637, 0.5947, 0.8582], ["C", "2i", 0.1861, 0.9836, 0.634], ["C", "2i", 0.2227, 0.7274, 0.0227], ["C", "2i", 0.2212, 0.2291, 0.5765], ["C", "2i", 0.2864, 0.6192, 0.9323], ["C", "2i", 0.3447, 0.9576, 0.6905], ["C", "2i", 0.3801, 0.2039, 0.6325], ["C", "2i", 0.4177, 0.438, 0.6907], ["C", "2i", 0.4388, 0.0685, 0.6922], ["H", "2i", 0.016, 0.1025, 0.888], ["H", "2i", -0.0033, 0.1399, 0.5379], ["H", "2i", 0.1129, 0.8964, 0.6338], ["H", "2i", 0.111, 0.4492, 0.7499], ["H", "2i", 0.1771, 0.334, 0.5296], ["H", "2i", 0.2386, 0.1465, 0.0161], ["H", "2i", 0.3205, 0.7444, 0.0792], ["H", "2i", 0.394, 0.8526, 0.7344], ["H", "2i", 0.4327, 0.5528, 0.9172], ["N", "2i", 0.2223, 0.4824, 0.7715], ["N", "2i", 0.2634, 0.5788, 0.4262], ["N", "2i", 0.3125, 0.6911, 0.4477], ["N", "2i", 0.4248, 0.4952, 0.3416], ["N", "2i", 0.4842, 0.3148, 0.6279], ["Cl", "2i", 0.1808, 0.3491, 0.2116], ["Cl", "2i", 0.3744, 0.9619, 0.2276]], "relaxed_in": "r²SCAN+rVV10", "starting_structure": "a measured one from the Crystallography Open Database"}, "values": {"refractive_index_at_long_wavelengths": 1.83, "electronic_permittivity": 3.35, "refractive_index_at_589_nm": 1.88, "refractive_index_at_589_nm_by_polarisation": {"at 41° from c": 1.66, "at 48° from b": 1.95, "at 37° from a": 2.02}, "birefringence_at_long_wavelengths": 0.32, "birefringence_at_589_nm": 0.356, "abbe_number": 22, "onset_of_direct_absorption_at_1_per_μm_eV": 4.21, "onset_above_band_gap_eV": 0.07, "onset_of_direct_absorption_at_10_per_μm_eV": 4.42, "direct_absorption_at_589_nm_per_μm": 0, "efficiency_of_an_ideal_solar_cell_0.5_μm_thick_by_direct_absorption_percent": 0.0}, "ground_state": {"method": "r²SCAN+rVV10", "program": "dft", "energy_above_hull_meV_per_atom": 361, "magnetic_order": "none"}, "notes_on_the_results": {"notes": ["Every transition is moved up by 0.82 eV, which makes the least direct gap 4.21 eV, as in HSE06. The band gap in HSE06 is 4.14 eV, and without phonons nothing is absorbed between the two.", "The transition across r²SCAN+rVV10's least direct gap, at the zone-boundary point k = (0.5, 0, 0.5), is weak: its Kane energy 2|p|²/m is 0.36 eV, as a mean over polarisations. The first transition at that point whose mean Kane energy is 1 eV or more lies 0.47 eV higher.", "Some polarisation reaches 1 per μm at 4.21 eV, and at 4.65 eV all of them do, a spread of 0.44 eV. The first polarisation lies at 22° from b and the last at 48° from c, 76° apart.", "Up to 11 eV, the mean ε₂, smoothed by 0.1 eV, has peaks of 5.1 at 5.9 eV and 1.3 at 8.4 eV.", "The remaining notes are on the crystal's structure and ground state.", "Its volume ends 7% smaller than in the measured structure from which it began. The calculation leaves out thermal and zero-point expansion."]}, "run_times": {"this_property": ["HSE06 single point with band energies (58 atoms, 12 k-points, bands at 6 k-points): 53 s on 32 vCPUs (Intel Xeon).", "r²SCAN+rVV10 single point with independent-particle optics (58 atoms, 36 k-points, 246 bands, k·p interpolation between the k-points): 38 s on 16 vCPUs (AMD EPYC).", "r²SCAN+rVV10 single point with independent-particle optics (58 atoms, 36 k-points, 1 k-point for the optics, 83 empty bands): 20 s on 16 vCPUs (AMD EPYC).", "Together these used 44 vCPU-minutes."]}}